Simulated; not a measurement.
{"fragment": "Mo(CH2CHCH2)(CO)", "formula": "MoC4H5O", "face": "Mo(111)", "about": "Part of a network of reactions for the thermal atomic layer deposition of Mo on itself. The slab was cut from the crystal at rev-vdW-DF2's lattice (a = 3.149 Å), and is 9.7 Å thick, with its lowest 50% of atoms held. In rev-vdW-DF2 its surface energy is 8% above that of the lowest face that was tried, (110). In rev-vdW-DF2's tests of this slab with Cl, CO and an adatom, a finer k-mesh than the energies' moved an energy of adsorption by up to 0.03 eV (1.5%), a wider cell (where the site was the same) by 0.010 eV (0.6%), and more held layers by 0.06 eV (3.7%), where the percentages are of those energies' mean size.", "method": "Plane-wave PAW DFT. rev-vdW-DF2 made the structures and vibrations, from starts that learned potentials proposed, and r²SCAN+rVV10, optB88-vdW and RPBE are single points on those structures. optB88-vdW is close kin to rev-vdW-DF2, so their agreement shows little, and RPBE has no dispersion, so it binds large fragments too weakly. A star marks what is adsorbed. Each fragment is alone in its cell on a clean face, where a film that grows is crowded and rough. Energies are electronic, with no zero-point energy unless they say so. The slab is Mo84, with its lowest 42 atoms held, in a cell of 1.20 nm² by 27.5 Å, with a dipole correction. Its k-mesh is 2×2 shifted for structures and 3×3 shifted for energies, which are extrapolated from a Gaussian smearing of 0.2 eV. Each energy had a search for lower electronic states. rev-vdW-DF2's also tested for a magnet, and the other methods have spin only where it found one. Free molecules and solids were relaxed in rev-vdW-DF2 too, in cells and meshes of their own, and each method has one cutoff for them and the slab. Atoms count as bonded within 1.22 times the sum of their covalent radii plus 0.1 Å, and hollows of different stacking aren't told apart. Wavenumbers are with the slab held still, so by the reduced mass the stretch of a bond to one of its atoms is too low, by up to about half where that atom is much the lighter.", "search": "The learned potential PET-MAD relaxed 112 starts, which were made by docking it at random sites. It then tried 96 changes to the lowest. Another learned potential relaxed 144 more starts. DFT relaxed 5 of the proposed structures.", "known_errors": ["Against 9 binding energies of H, O and small molecules on Ru, Rh and Ir, derived from measurements, the mean absolute error was 0.33 eV (29% of the mean size) in rev-vdW-DF2, 0.49 (43%) in r²SCAN+rVV10, 0.33 (29%) in optB88-vdW and 0.29 (25%) in RPBE. In rev-vdW-DF2, all of them were too strong. RPBE's error is mostly that of NH₃ and two alkanes, which it binds too weakly or not at all. In rev-vdW-DF2, 7 differences between them of over 0.2 eV (0.61 on average) were 25% off, and 100% had the right sign. So rev-vdW-DF2 missed our pass mark (0.2 eV and 25%, with differences under 50% off and 85% right in sign). Trends between faces are barely tested. No measured case had a halogen, a precursor or a large ligand, or was on Mo or a compound.", "In all 26 whole reactions that were checked against tabulated enthalpies (of metal halides, carbonyls and RuO₄), all four methods put the way from the gaseous precursor to the film too far uphill, by a mean 1.6 to 1.9 eV a molecule (47% to 57% of the mean size). Their spread doesn't show this error, and how it's shared among the steps is unknown.", "A random 75 early fragments were searched again, about three times as hard and from another seed. In rev-vdW-DF2 that found a state over 0.1 eV lower (3% of a mean formation energy) in 6 of them, by at most 0.8 eV. The larger ones among them had had about 50 to 65 starts on PET-MAD, where later ones have 112."], "first_starts_that_became_something_else_on_PET-MAD": {"MoH(CH2CHCH)(CO)*": 4, "Mo(CH2CHCH)(CO)* + H*": 2, "MoH(CH2CCH2)(CO)*": 1, "MoO(CH2CHCH2)C*": 1, "others": 1}, "formation_energy_eV": {"reaction": "Mo(solid) + 4 CH4(g) + H2O(g) → Mo(CH2CHCH2)(CO)* + 6.5 H2(g)", "rev-vdW-DF2": 2.36, "r²SCAN+rVV10": 2.61, "optB88-vdW": 2.36, "RPBE": 3.98, "range": "1.62 eV, 57% of their mean size (0.25 eV without RPBE)", "signs": "agree"}, "in_rev-vdW-DF2": {"bonded": "Mo to 7 Mo; C to 1 Mo (×2); C to 2 Mo; O to 2 Mo", "bonds_to_the_slab_Å": {"Mo1–Mo(s)": [2.59, 2.7, 2.72, 2.8, 2.96, 3.13, 3.15], "C2–Mo(s)": [2.4], "C7–Mo(s)": [2.43], "C10–Mo(s)": [2.13, 2.18], "O11–Mo(s)": [2.23, 2.26]}, "own_bonds_Å": {"Mo1–C2": 2.35, "Mo1–C5": 2.17, "C2–C5": 1.45, "Mo1–C7": 2.35, "C5–C7": 1.45, "Mo1–C10": 2.11, "C10–O11": 1.31}, "bader_charge_e": -1.28, "bader_charges_e": {"Mo1": 0.61, "C2": -0.32, "C5": -0.16, "C7": -0.36, "C10": -0.07, "O11": -1.12}, "work_function_eV": {"clean": 4.27, "with_it": 4.09}, "d_band_centre_of_the_bonded_atoms_when_clean_eV": -0.16, "largest_move_of_a_slab_atom_Å": 0.21, "wavenumbers_cm-1": "113 119 139 152 179 194 209 255 318 325 359 372 389 489 508 648 694 748 867 933 939 958 1088 1158 1162 1330 1368 1377 2758 2782 3013 3022 3060", "poses_and_their_eV_above_it_on_the_structures_mesh": [["Mo to 7 Mo; C to 1 Mo (×2); C to 2 Mo; O to 2 Mo", 0.0], ["Mo to 7 Mo; C to 1 Mo; H to 1 Mo (×2); C to 2 Mo (×2); O to 2 Mo", 0.05], ["Mo to 7 Mo; C to 1 Mo (×3)", 0.06], ["Mo to 7 Mo; C to 1 Mo (×2); C to 2 Mo; O to 1 Mo", 0.08], ["Mo to 7 Mo; C to 1 Mo (×2); H to 1 Mo (×2); C to 2 Mo", 0.29]], "structure_Å": "Mo1 0.00 0.00 0.99; C2 -1.65 -0.96 2.36; H3 -2.72 -0.82 2.07; H4 -1.48 -1.89 2.91; C5 -0.99 0.21 2.91; H6 -0.32 0.06 3.76; C7 -1.14 1.54 2.36; H8 -2.17 1.84 2.06; H9 -0.62 2.32 2.93; C10 1.35 -1.59 1.29; O11 1.32 -2.90 1.42; Mo(s) -0.02 0.13 -1.60; Mo(s) -2.57 0.63 -0.71; Mo(s) 0.77 -2.31 -0.69; Mo(s) 1.65 2.07 -0.67; Mo(s) -0.90 2.50 0.13; Mo(s) 2.58 -0.27 0.16; Mo(s) -1.84 -1.78 0.12; Mo(s) 1.66 -4.66 0.09"}, "run_times": ["a search for a fragment's poses with the learned potential PET-MAD (95 atoms): 808 s on 16 vCPUs (AMD EPYC).", "relaxations with a learned potential, and not DFT (95 atoms): 33 s on one shared H100.", "rev-vdW-DF2 relaxation of a slab, 6 runs (84 to 95 atoms): 71 to 767 s each on 16 vCPUs (AMD EPYC, Intel Xeon).", "rev-vdW-DF2 single point on a slab, with a search for lower electronic states, 3 runs (84 to 95 atoms): 73 to 633 s each on 16 vCPUs (AMD EPYC, Intel Xeon).", "r²SCAN+rVV10 single point on a slab, with a search for lower electronic states, 2 runs (84 to 95 atoms): 220 to 813 s each on 16 vCPUs (AMD EPYC, Intel Xeon).", "optB88-vdW single point on a slab, with a search for lower electronic states, 2 runs (84 to 95 atoms): 70 to 86 s each on 16 vCPUs (AMD EPYC).", "RPBE single point on a slab, with a search for lower electronic states, 2 runs (84 to 95 atoms): 74 to 80 s each on 16 vCPUs (AMD EPYC).", "a run of the DFT code that needed more memory (95 atoms): 660 s on 16 vCPUs (AMD EPYC).", "rev-vdW-DF2 single point on a slab, with a search for lower electronic states (95 atoms): 380 s on 32 vCPUs (AMD EPYC).", "rev-vdW-DF2 force constants of an adsorbate by finite differences in the DFT code, 2 runs (95 atoms): 904 to 2,817 s each on 16 vCPUs (AMD EPYC, Intel Xeon)."]}